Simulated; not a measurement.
{"formula": "La3Y2Sn3", "space_group": "P6_3/mcm", "property": "electric field gradients and quadrupole couplings", "method": {"name": "r²SCAN", "program": "dft", "known_error": "In our tests on 74 crystals, none a known magnet or with a U, 83 quadrupole couplings lay typically 10% from the measured ones, but small ones can be far off, and in four salts with nearly degenerate d orbitals Fe's Mössbauer splittings were mostly 1.6 to 3 times too large."}, "notes": ["The gradients are for atoms at rest. Vzz is the tensor's principal value of largest size. A coupling is the size of eQVzz/h, for the isotope's tabulated quadrupole moment Q (Stone, IAEA, INDC(NDS)-0833, 2021).", "Spin–orbit coupling is left out, which can move the gradients at and beside Sn. In our tests it moved some heavy elements' by next to nothing, and Bi's in Bi₂Se₃ by over half.", "The gradients are those of the magnetic state, whose order, uneven filling of the orbitals or slight distortion can give a site a gradient or an asymmetry that the structure's symmetry forbids. Where it makes a site's atoms differ, the largest is given. An NQR line leaves out the hyperfine field of that order, which would split it.", "The remaining notes are on the crystal's structure and ground state.", "r²SCAN can give a metal moments that are too large, or that the real one lacks, and can choose the wrong order."], "caution": "Some of these results are doubtful; see the notes after them.", "structure": {"cell": {"a": 9.367, "c": 6.776}, "sites": [["La", "6g", 0.2564, 0, 0.25], ["Y", "4d", "1/3", "2/3", 0], ["Sn", "6g", 0.6075, 0, 0.25]], "relaxed_in": "r²SCAN", "starting_structure": "a calculated one from the Alexandria database"}, "values": {"sites": {"La": {"Vzz_1e21_V_per_m2": -10.6, "asymmetry": 0.35, "Vzz_axis": "at right angles to c (towards a neighbouring Sn)", "isotope": "139La", "quadrupole_coupling_size_MHz": 52.8, "highest_NQR_line_MHz": 11.2}, "Y": {"Vzz_1e21_V_per_m2": 0.24, "asymmetry": 0.0}, "Sn": {"Vzz_1e21_V_per_m2": 8.82, "asymmetry": 0.77}}}, "ground_state": {"method": "r²SCAN", "program": "dft", "energy_above_hull_meV_per_atom": 15, "magnetic_order": "ferromagnetic"}, "notes_on_the_results": {"notes": ["At Y and Sn, a coarser mesh of k-points may change the gradient by up to a quarter, or by 0.04 × 10²¹ V/m² where it is small."]}, "run_times": {"this_property": ["r²SCAN single point with electric field gradients, 2 runs (16 atoms, spin-polarised): 58 s (216 k-points) and 85 s (490 k-points) on 16 vCPUs (AMD EPYC)."]}}